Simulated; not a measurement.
{"material": "P6/mmm YSi₂(11-20) on Fm-3m Pb(111)", "family": "joints between two conductors", "design": {"substrate": "Pb", "film": "YSi2 P6/mmm", "fit": 1}, "method": "One abrupt interface between two stoichiometric slabs in vacuum, at 0 K, with the film strained to the substrate. Indices are on the axes of each space group's standard setting. Each crystal was relaxed beforehand in r²SCAN+rVV10 in VASP. The learned potential PET-MAD ranked its faces and endings, and with D3 chose the arrangement, and but for magnetic metals and some other magnets set the film's thinning and inner displacements and each slab's far face, which DFT holds as they are. r²SCAN+rVV10 in our DFT code (PAW, 480 eV, dipole correction) relaxed up to 6 Å on each side of the interface, and the same atoms of each slab alone, for up to three pairs of endings. The values are those of the pair with the highest work of separation less the cost of its two cuts, which is the potential's less what the bare slabs gain in DFT.", "check_against_measurements": {"summary": "The works were compared with published values for 30 pairs. The 6 pairs of solid elements, whose values rest on estimated surface energies, were 0.27 J/m² off (root mean square), but the 24 of a metal on a carbide, nitride or boride, mostly measured as liquid drops and then raised by 28% (the median by which the solid metals' calculated surface energies exceed their liquids' measured surface tensions), were 1.3 J/m² too high on average, and their differences hardly beat predicting none (1.15 against 1.26 J/m²). The work functions of 41 faces, nearly all of elements, were 0.31 eV off, and 0.11 eV too low on average. Works between other compounds, and the distance, are unchecked. About a fifth of the library was added after this comparison: most of its magnets, ordered alloys and semimetals, every crystal of over 24 atoms, and those with Pr, Nd or a noble gas.", "properties": {"work of separation": {"bar": "missed, with an error in a change of 1.18 J/m², against a bar of 0.45 and 1.44 for predicting no change", "least_change_taken_as_resolved": "1.45 J/m²"}, "contact potential": {"bar": "missed, with an error in a change of 0.41 eV, against a bar of 0.30 and 0.82 for predicting no change", "least_change_taken_as_resolved": "0.45 eV"}}}, "warnings": ["Nothing tests how far the two crystals would react in time, or whether this interface could be grown. Other faces, endings or oxygen contents can give very different values."], "substrate": {"formula": "Pb", "space_group": "Fm-3m", "lattice_lengths_A": [4.963, 4.963, 4.963], "face": "(111)", "cells_in_the_ending": 1, "outer_planes_before_relaxing": "Pb, Pb at 2.9 Å", "bare_work_function_eV": 3.69}, "film": {"formula": "YSi2", "space_group": "P6/mmm", "lattice_lengths_A": [4.067, 4.067, 3.975], "face": "(11-20)", "cells_in_the_ending": 1, "outer_planes_before_relaxing": "YSi₂, YSi₂ at 2.0 Å", "on_the_relaxed_bare_face": "each element's outermost atom lies at a depth of 0.0 Å for Si and 0.2 Å for Y", "note": "The lattice lengths are the unstrained crystal's, and the bare levels the strained film's.", "bare_work_function_eV": 3.8}, "fit": "3 cells of YSi₂(11-20) on 8 of Pb(111), with [1-100] along [10-1], in 85.3 Å² and 94 atoms; the film is strained by +1.9% and −0.4% in the plane and −0.2% along its normal", "values": {"work_of_separation_J_per_m2": 0.9, "shortest_distance_across_A": 2.87, "contact_potential_eV": 0.11}, "standard_errors": {}, "definitions": {"work_of_separation_J_per_m2": "The energy to part the interface into two relaxed slabs, with the film still strained.", "shortest_distance_across_A": "The shortest distance between an atom of the substrate and one of the film.", "contact_potential_eV": "The film's work function less the substrate's, on the bare faces that join."}, "search": ["the learned potential PET-MAD, with D3's dispersion, relaxed 32 placings, and has a work of separation of 1.00 J/m² for this one", "YSi₂ ends, before relaxing and in one cell of its face, in YSi₂, YSi₂ at 2.0 Å"], "other_endings": [], "bonding": "shortest distance across 2.87 Å (Si–Pb, the film's atom first); contacts within 1.17 times their covalent radii and 0.7 Å of both atoms' shortest: Si–Pb 5.9 per nm² at 2.87–2.96 Å, Y–Pb 7.0 per nm² at 3.31–3.72 Å", "structure": {"cell_A": [[7.018, 0.0, 0.0], [0.0, 12.156, 0.0], [0.0, 0.0, 38.4]], "symbols": "Pb Pb Pb Pb Pb Pb Pb Pb Pb Pb Pb Pb Pb Pb Pb Pb Pb Pb Pb Pb Pb Pb Pb Pb Pb Pb Pb Pb Pb Pb Pb Pb Pb Pb Pb Pb Pb Pb Pb Pb Y Si Si Y Si Si Y Si Si Y Si Si Y Si Si Y Si Si Y Si Si Y Si Si Y Si Si Y Si Si Y Si Si Y Si Si Y Si Si Y Si Si Y Si Si Y Si Si Y Si Si Y Si Si", "substrate_atoms": 40, "positions_from_the_learned_potential_A": [[0.01, 2.03, 7.03], [0.0, 0.0, 9.79], [1.75, 1.01, 12.71], [6.99, 2.05, 15.52], [0.05, 0.04, 18.46], [3.52, 2.03, 7.03], [3.51, 0.0, 9.79], [5.26, 1.01, 12.71], [3.46, 2.04, 15.55], [3.53, 0.01, 18.47], [1.77, 5.07, 7.03], [1.76, 3.04, 9.79], [3.51, 4.05, 12.71], [1.76, 5.08, 15.52], [1.54, 3.06, 18.65], [0.01, 8.11, 7.03], [0.0, 6.08, 9.79], [1.75, 7.09, 12.71], [6.98, 8.1, 15.58], [0.07, 6.06, 18.47], [5.28, 5.07, 7.03], [5.26, 3.04, 9.79], [0.0, 4.05, 12.71], [5.25, 5.07, 15.5], [5.18, 3.06, 18.32], [3.52, 8.11, 7.03], [3.51, 6.08, 9.79], [5.26, 7.09, 12.71], [3.53, 8.13, 15.63], [3.54, 6.09, 18.45], [1.77, 11.15, 7.03], [1.76, 9.12, 9.79], [3.51, 10.13, 12.71], [1.74, 11.17, 15.54], [1.68, 9.13, 18.22], [5.28, 11.15, 7.03], [5.26, 9.12, 9.79], [0.0, 10.13, 12.71], [5.25, 11.13, 15.57], [5.06, 9.15, 18.94], [5.74, 5.13, 31.08], [3.45, 7.16, 31.37], [1.01, 7.15, 31.37], [2.23, 5.13, 29.33], [6.94, 7.15, 29.29], [4.54, 7.16, 29.29], [5.74, 5.13, 27.26], [3.39, 7.15, 27.28], [1.07, 7.16, 27.28], [2.24, 5.13, 25.28], [6.91, 7.15, 25.27], [4.58, 7.16, 25.27], [5.74, 5.13, 23.23], [3.43, 7.16, 23.23], [1.04, 7.15, 23.25], [2.21, 5.12, 21.41], [6.95, 7.17, 21.17], [4.53, 7.11, 21.14], [5.74, 9.18, 31.08], [3.45, 11.21, 31.37], [1.01, 11.2, 31.37], [2.23, 9.18, 29.33], [6.94, 11.21, 29.29], [4.54, 11.21, 29.29], [5.74, 9.18, 27.26], [3.39, 11.21, 27.28], [1.07, 11.21, 27.28], [2.23, 9.18, 25.26], [6.91, 11.21, 25.27], [4.58, 11.21, 25.27], [5.76, 9.18, 23.24], [3.42, 11.2, 23.24], [1.05, 11.22, 23.26], [2.23, 9.19, 21.41], [6.95, 11.2, 21.18], [4.54, 11.25, 21.16], [5.74, 1.08, 31.08], [3.45, 3.1, 31.37], [1.01, 3.1, 31.37], [2.23, 1.08, 29.33], [6.94, 3.1, 29.29], [4.54, 3.11, 29.29], [5.74, 1.08, 27.26], [3.39, 3.1, 27.28], [1.07, 3.11, 27.28], [2.24, 1.08, 25.28], [6.9, 3.1, 25.28], [4.58, 3.11, 25.28], [5.74, 1.08, 23.24], [3.43, 3.1, 23.26], [1.05, 3.11, 23.27], [2.22, 1.09, 21.41], [6.93, 3.1, 21.2], [4.53, 3.1, 21.18]], "relaxed_positions_A": [[0.01, 2.03, 7.03], [0.0, 0.0, 9.79], [1.75, 1.01, 12.71], [7.01, 2.04, 15.57], [0.16, -0.04, 18.56], [3.52, 2.03, 7.03], [3.51, 0.0, 9.79], [5.26, 1.01, 12.71], [3.48, 1.99, 15.53], [3.58, -0.04, 18.52], [1.77, 5.07, 7.03], [1.76, 3.04, 9.79], [3.51, 4.05, 12.71], [1.77, 5.07, 15.52], [1.41, 3.02, 18.72], [0.01, 8.11, 7.03], [0.0, 6.08, 9.79], [1.75, 7.09, 12.71], [6.98, 8.1, 15.55], [0.12, 6.06, 18.55], [5.28, 5.07, 7.03], [5.26, 3.04, 9.79], [0.0, 4.05, 12.71], [5.26, 5.09, 15.55], [5.02, 2.99, 18.38], [3.52, 8.11, 7.03], [3.51, 6.08, 9.79], [5.26, 7.09, 12.71], [3.55, 8.14, 15.62], [3.6, 6.04, 18.49], [1.77, 11.15, 7.03], [1.76, 9.12, 9.79], [3.51, 10.13, 12.71], [1.73, 11.19, 15.57], [1.64, 9.07, 18.2], [5.28, 11.15, 7.03], [5.26, 9.12, 9.79], [0.0, 10.13, 12.71], [5.26, 11.14, 15.52], [4.96, 9.09, 18.96], [5.73, 5.12, 31.08], [3.45, 7.15, 31.37], [1.0, 7.14, 31.37], [2.23, 5.12, 29.33], [6.94, 7.14, 29.29], [4.54, 7.15, 29.29], [5.74, 5.12, 27.26], [3.39, 7.14, 27.28], [1.07, 7.15, 27.27], [2.24, 5.13, 25.33], [6.9, 7.15, 25.28], [4.57, 7.15, 25.28], [5.74, 5.13, 23.29], [3.42, 7.16, 23.24], [1.07, 7.13, 23.27], [2.23, 5.11, 21.47], [6.94, 7.18, 21.23], [4.53, 7.07, 21.17], [5.73, 9.17, 31.08], [3.45, 11.2, 31.37], [1.0, 11.19, 31.37], [2.23, 9.17, 29.33], [6.94, 11.2, 29.29], [4.54, 11.2, 29.29], [5.74, 9.17, 27.26], [3.39, 11.2, 27.28], [1.07, 11.2, 27.27], [2.23, 9.17, 25.31], [6.9, 11.19, 25.28], [4.58, 11.2, 25.28], [5.75, 9.17, 23.28], [3.42, 11.18, 23.26], [1.07, 11.22, 23.28], [2.22, 9.17, 21.46], [6.93, 11.17, 21.25], [4.54, 11.26, 21.19], [5.73, 1.07, 31.08], [3.45, 3.09, 31.37], [1.0, 3.09, 31.37], [2.23, 1.07, 29.33], [6.94, 3.09, 29.29], [4.54, 3.1, 29.29], [5.74, 1.07, 27.26], [3.39, 3.09, 27.28], [1.07, 3.1, 27.27], [2.24, 1.07, 25.33], [6.89, 3.09, 25.29], [4.58, 3.1, 25.3], [5.74, 1.07, 23.3], [3.42, 3.09, 23.28], [1.07, 3.09, 23.29], [2.23, 1.08, 21.46], [6.93, 3.09, 21.26], [4.56, 3.1, 21.25]], "largest_force_eV_per_A": 0.027}, "run_times": ["structure search with the learned potential PET-MAD and D3 (94 atoms): 109 s on 16 vCPUs (AMD EPYC).", "r²SCAN+rVV10 relaxation of a slab in our DFT code, 3 runs (40 to 94 atoms): 49 to 257 s each on 16 vCPUs (Intel Xeon).", "r²SCAN+rVV10 single point of a slab in our DFT code, 3 runs (40 to 94 atoms): 85 to 379 s each on 16 vCPUs (Intel Xeon)."]}